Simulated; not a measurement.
{"formula": "HfC", "space_group": "Fm-3m", "property": "plasma frequency and Fermi velocity", "method": {"name": "r²SCAN", "program": "The DFT code and BoltzTraP2 26.3.1", "known_error": "In our tests on 28 metals, its plasma frequencies missed the measured ones by 13% in the median and were mostly too high, most of all in the magnets Fe and FeSn, at 1.7 and 2.6 times the measured."}, "notes": ["BoltzTraP2 interpolated the bands from 256 irreducible k-points. The sums over the Fermi surface are at 300 K, without spin–orbit coupling. The plasma frequency is Drude's, unscreened. All electrons are taken to have one mean free path λ, which isn't calculated. Correlations that make electrons heavier are left out."], "values": {"plasma_frequency_eV": 3.74, "rms_fermi_velocity_1e5_m_per_s": 7.65, "resistivity_times_mean_free_path_1e-16_ohm_m2": 27.8}, "structure": {"cell": {"a": 4.641}, "sites": [["Hf", "4a", 0, 0, 0], ["C", "4b", 0.5, 0.5, 0.5]], "relaxed_in": "r²SCAN", "starting_structure": "a calculated one from the Materials Project"}, "ground_state": {"method": "r²SCAN", "program": "dft", "energy_above_hull_meV_per_atom": 0, "magnetic_order": "none"}, "run_times": {"this_property": ["r²SCAN single point with band energies, 3 runs (2 atoms, 12×12×12 k-mesh): from 1 s (bands at 104 k-points) to 3 s (bands at 320 k-points) on 4 vCPUs, summing to 6 s.", "BoltzTraP2, band interpolation and Boltzmann transport, 2 runs (2 atoms, 4 bands): 7 s (104 irreducible k-points) and 8 s (256 irreducible k-points) on 4 vCPUs (Intel Xeon).", "Together these used 84 vCPU-seconds."]}}